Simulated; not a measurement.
{"material": "amorphous Ba₃₄Zr₈Te₅₈ oxide", "nominal_atomic_percent": {"Ba": 12.78, "O": 62.41, "Te": 21.8, "Zr": 3.01}, "how_its_cells_were_made": "The learned potential PET-MAD-S 1.6 cooled 6 melts of about 101 atoms (starting temperature 3400 to 3800 K) at 74 to 84 K/ps, with its pressure corrected to DFT's, to 45% of their starting temperature, and then to 300 K in a few ps. VASP, in r²SCAN+rVV10 without spin, then relaxed each glass's atoms and volume at 0 K. Springs kept the hot anions from pairing. So fast a quench leaves more disorder than a real glass has, and the composition may really crystallise or unmix.", "cell": "Number 4 of 6. One cell's values scatter about the glass's.", "atoms_in_the_cell": {"Ba": 13, "O": 63, "Te": 22, "Zr": 3}, "structure": {"method": "A learned potential's quench, last relaxed in r²SCAN+rVV10 by our DFT code.", "cubic_cell_side_angstrom": 12.458, "positions_angstrom": {"Ba": [[10.59, 0.52, 6.44], [0.71, 1.42, 9.92], [0.89, 3.0, 3.05], [6.91, 1.57, 1.06], [1.05, 10.15, 7.71], [1.1, 10.65, 3.71], [6.72, 10.47, 4.06], [7.07, 6.96, 6.49], [10.45, 5.12, 4.95], [7.9, 11.16, 8.15], [4.31, 8.09, 12.38], [10.36, 8.37, 1.04], [3.69, 3.65, 11.59]], "O": [[0.05, 0.65, 2.26], [12.27, 6.31, 0.05], [0.51, 0.45, 7.6], [5.78, 0.4, 8.76], [4.64, 6.82, 7.81], [6.62, 8.9, 8.13], [8.29, 11.85, 2.24], [9.69, 1.63, 1.56], [6.22, 7.84, 4.16], [5.24, 8.52, 10.14], [7.77, 3.9, 3.17], [0.52, 4.38, 5.47], [7.55, 12.3, 11.61], [2.94, 0.27, 2.71], [11.8, 10.61, 5.74], [11.92, 5.36, 2.68], [4.66, 4.32, 8.91], [3.3, 1.2, 10.03], [8.98, 10.77, 5.59], [9.06, 5.87, 1.17], [5.05, 2.39, 3.01], [10.7, 0.37, 10.68], [5.79, 10.4, 0.31], [9.03, 1.24, 8.53], [3.85, 9.75, 3.49], [7.77, 9.84, 10.58], [0.18, 1.42, 5.05], [2.42, 12.25, 5.73], [2.86, 2.34, 4.58], [5.76, 1.99, 11.01], [3.88, 10.91, 8.16], [10.91, 2.96, 9.83], [2.1, 8.86, 5.52], [6.27, 4.62, 11.12], [11.12, 3.72, 0.25], [7.81, 4.48, 5.96], [10.55, 11.09, 8.44], [8.01, 8.71, 2.21], [6.89, 7.2, 11.88], [4.83, 9.08, 6.11], [8.86, 7.06, 4.32], [11.61, 8.82, 9.48], [1.24, 10.89, 0.98], [2.68, 8.13, 8.8], [7.14, 6.0, 9.0], [0.99, 3.87, 11.29], [10.84, 11.5, 0.97], [8.32, 3.67, 0.27], [5.46, 12.15, 2.53], [0.15, 8.12, 2.29], [1.75, 6.35, 3.87], [4.12, 0.61, 0.27], [10.61, 10.02, 3.35], [9.45, 7.42, 10.78], [0.32, 11.2, 10.25], [5.69, 3.84, 1.05], [3.49, 6.21, 10.7], [12.06, 6.97, 5.94], [9.46, 2.46, 4.92], [3.02, 4.17, 1.75], [5.93, 11.82, 6.28], [5.2, 6.18, 1.42], [9.0, 8.12, 8.27]], "Te": [[10.97, 10.78, 10.21], [4.15, 1.09, 4.02], [1.22, 6.1, 5.71], [4.68, 4.53, 2.49], [4.57, 0.02, 7.32], [7.51, 7.12, 3.02], [9.64, 4.03, 1.54], [10.36, 9.55, 5.14], [10.0, 0.06, 2.53], [7.68, 3.01, 4.83], [10.43, 7.37, 9.2], [4.05, 11.61, 1.44], [3.74, 8.36, 4.75], [3.16, 6.25, 8.88], [9.49, 1.8, 10.23], [1.56, 1.39, 6.29], [0.84, 6.44, 2.02], [0.14, 12.3, 0.59], [4.89, 0.41, 10.63], [6.47, 4.25, 9.31], [7.63, 10.61, 12.33], [11.88, 4.84, 11.35]], "Zr": [[4.62, 8.93, 8.25], [6.98, 5.46, 0.34], [7.22, 7.95, 9.97]]}}, "density": {"method": "The volume that VASP's r²SCAN+rVV10 gave after the learned potential's quench.", "known_error": "It was 4% from the measured density (root mean square) in 45 oxide glasses and dense films.", "g_per_cm3": 5.04}, "thermal_conductivity": {"method": "Calculated by the harmonic theory of Allen and Feldman, in r²SCAN+rVV10 without spin, by our plane-wave PAW DFT code. That relaxed the cell's atoms again at its volume, to 0.003 eV/Å, and found its force constants by perturbation theory, at 500 eV and Γ. They were interpolated to 4×4×4 wavevectors, with the long-ranged forces of the Born charges. A mode's diffusivity sums its couplings to the others by the heat flux, and we gave that sum's delta function a Gaussian's standard deviation of 0.75 meV, which is four spacings of the lower half of the modes. The modes have Bose–Einstein statistics, and the structure is frozen at every temperature. Anharmonicity, the long free paths of sound waves, any electrons' heat and a film's interfaces are left out.", "known_error": "It usually reads low, and it failed its check on films. For about 55 bulk oxide glasses at room temperature, it gave a median 0.8 of the measured value, and 0.65 to 1.1 for eight in ten. About a quarter of those were measured as diffusivities, which we multiplied by our own heat capacities. For 19 oxide and nitride films the median was 0.8 too, but that range was 0.5 to 1.6, and it predicted the changes between one laboratory's films no better than assuming none. In–Zn and In–Ga–Zn oxides read 0.45 to 0.75, and no oxide of Hf or Zr could be checked. Other temperatures are nearly unchecked, and the cold values can be much lower still, as Si₃N₄'s was at 100 K.", "at_300_k_w_per_m_k": 0.342, "along_x_y_and_z_at_300_k_w_per_m_k": [0.347, 0.32, 0.359], "by_temperature_w_per_m_k": {"100 K": 0.23, "150 K": 0.274, "200 K": 0.304, "250 K": 0.326, "300 K": 0.342, "400 K": 0.363, "500 K": 0.375, "600 K": 0.382}}, "dielectric_response": {"method": "Perturbation theory in r²SCAN+rVV10 by our DFT code, on a shifted 2×2×2 mesh, with the ions' part from the harmonic modes at Γ. One soft mode can dominate that part in a cell.", "known_error": "These weren't themselves checked against measurements. In 356 oxide cells both constants were a median 2% above those of a method in VASP, whose static constant erred by about 25% against measured oxides. That one was 1.6 to 1.8 times too high for five of nine films with much La or Zr, and only 0.4 to 0.6 of the four highest measured constants, those of Nb₂O₅, SrTa₂O₆, LaLuO₃ and a bismuth borate.", "electronic_dielectric_constant": 3.57, "static_dielectric_constant": 13.4, "mean_born_charges_e": {"Ba": 2.75, "O": -1.95, "Te": 3.29, "Zr": 4.81}}, "run_times": ["r²SCAN+rVV10 relaxation, perturbation theory with a field and Allen–Feldman sums in our DFT code (101 atoms): 985 s on 16 vCPUs (AMD EPYC)."]}